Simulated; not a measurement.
{"formula": "Mg3Rh13", "space_group": "Amm2", "property": "orbital make-up of the electronic states", "method": {"name": "r²SCAN, with Löwdin's projections of the states", "program": "our DFT code", "known_error": "In our tests on 61 crystals, our DFT code and VASP agreed within 0.05 eV on a centre and 1 point on a share nine times in ten, but another choice of orbitals often changes a share by 10 to 60% of itself, and typically moves a centre by 0.1 eV, or by 0.3 for an early metal's d and 0.7 for a metal's p."}, "notes": ["Our DFT code projects the states on free atoms' orbitals, made orthogonal by Löwdin's method, and our own script averages over energy, so counts and shares are approximate.", "A shell's centre is the mean energy of the middle 80% of its filled states, over all its element's atoms, and its marks are the means around their 10% and 90% points. Its count includes its share of the bonds, so a formally empty shell has one too.", "Energies are from the Fermi level, and states are counted down to −12 eV. A shell may have gaps between its marks, so its centre is a mean and needn't be a level. Weight in a distant band can pull a mark far out, and the centre too.", "Densities of states are of both spins, and are converged to about 5%, except beside narrow peaks and in dips. Those at the Fermi level are averaged over about 0.1 eV, so beside a steep edge they take in its tail.", "The rest of the states lies in shells that aren't named, such as most elements' outer s, or in no orbital, as between the atoms. Most metals' empty p shells aren't projected on, so their neighbours' counts and shares take in part of that weight."], "caution": "The crystal's structure or ground state is in some doubt; see the notes after the results.", "structure": {"cell": {"a": 5.465, "b": 8.747, "c": 9.484}, "sites": [["Mg", "2a", 0, 0, 0], ["Mg", "4c", 0.2541, 0, 0.2668], ["Rh", "2a", 0, 0, 0.5156], ["Rh", "2b", 0.5, 0, 0.0105], ["Rh", "2b", 0.5, 0, 0.509], ["Rh", "4c", 0.2539, 0, 0.7587], ["Rh", "4d", 0, 0.2493, 0.3457], ["Rh", "4e", 0.5, 0.2434, 0.8487], ["Rh", "8f", 0.2521, 0.247, 0.5946]], "relaxed_in": "r²SCAN", "starting_structure": "a calculated one from the Alexandria database"}, "values": {"filled_shells": {"Rh 4d": {"electrons_per_atom": 8.3, "centre_eV": -2.88, "lower_mark_eV": -5.1, "upper_mark_eV": -0.7}}, "states_at_the_fermi_level_per_eV_per_atom": 1.1, "mean_states_per_eV_per_atom_in_ranges_from_the_fermi_level": {"−1.5 to 0 eV": 1.12, "−0.3 to 0 eV": 1.08, "0 to 0.3 eV": 1.26, "0 to 1.5 eV": 0.78}, "shares_at_the_fermi_level_percent": {"Rh 4d": 94, "the rest": 6}, "states_at_the_fermi_level_per_eV_per_atom_of_its_element": {"Rh 4d": 1.26}}, "ground_state": {"method": "r²SCAN", "program": "our DFT code", "energy_above_hull_meV_per_atom": 74, "magnetic_order": "ferromagnetic", "kind_of_order_is_decided_in_this_method": false}, "notes_on_the_results": {"notes": ["Within 1.5 eV of the Fermi level the density of states, per eV and atom and averaged over about 0.1 eV, is highest (1.35) at the lower end of that range. Within 1.5 eV of the Fermi level it is lowest (0.31) at +1.35 eV.", "The remaining notes are on the crystal's structure and ground state.", "The magnetic order is undecided, since the lowest states are too close to rank with confidence. DFT often gives a metal weak moments that the real one lacks, so this one's may not be real.", "The ground state leaves out spin–orbit coupling, which is strong on Rh, and can change or remove the moments, and with them the order and any gap."]}, "run_times": {"this_property": ["Our DFT code, r²SCAN single point with density of states (16 atoms, 252 k-points, 1,200-point k-mesh for the density of states, spin-polarised): 2.4 min on 16 vCPUs (AMD EPYC)."]}}